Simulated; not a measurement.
{"material": "amorphous La₀.₈Tm₀.₂O₁.₅ on SiGe", "family": "amorphous insulators on silicon, germanium and other cubic channels", "design": {"channel": "SiGe", "host": "La", "guest": "Tm", "share": 0.2, "nitrogen": 0}, "what": "one cell of amorphous La₀.₈Tm₀.₂O₁.₅", "formula": "La29Tm7O54", "method": "Quenched from the melt with the learned potential PET-MAD, which also gave the vibrations, and relaxed with its cell in r²SCAN (our DFT code). The gap with vibrations is from one snapshot, so its difference from the gap at rest is noisy. A gap is at Γ. It passes over one filled level for every 20 anions, and up to as many empty ones that are spread over fewer than ten atoms. The optical permittivity is from r²SCAN in VASP.", "check_against_measurements": {"summary": "This method failed its check, against internal photoemission from one group on 12 channels and photoemission from seven groups on silicon. Between channels, a change in the insulator's conduction edge over the channel's valence edge was 0.68 eV off (root mean square), where 0.5 was allowed and predicting no change gives 0.70. A change of insulator was 0.69 eV off for electrons, against 0.64, and 0.87 for holes, against 0.92. Without silica, both were about twice as far off as predicting no change. Against internal photoemission, the conduction edges of insulators other than silica lay 0.5 eV too low on silicon, on average, and 0.5 eV too high on germanium. Barriers for holes were 0.7 eV too high on average, and Al₂O₃'s and HfO₂'s on silicon 0.9 to 2.3 eV too high. Nine of the alloy channels weren't compared, SiGe among them. The channel's gap, which the barrier for electrons subtracts, is unchecked, as are the density, the permittivity and the bonds.", "properties": {}}, "known_limit": "Where our DFT code holds a lanthanide's 4f shell in the core, it uses pslibrary's PAW files with an added f projector. That projector was set by agreement with VASP, so a repeat in VASP isn't wholly independent.", "caveats": ["The learned potential treated Tm as Lu. DFT has Tm with its 4f shell in the core, so the edges leave out any 4f levels.", "By our own rule, a cell is partly crystallised if its cations' strongest Bragg peak is over half a perfect crystal's. Glassy ones have 0.15 to 0.4 of it, and some lie between.", "The hybrid's gaps of these glasses can miss those of real films by about 2 eV either way. Silica's is 9.9 eV against a measured 8.9 (Afanas'ev and Stesmans, 2000)."], "quench_ps": 13.8, "partly_crystallised": true, "density_g_cm3": 6.762, "optical_permittivity_zz": 4.243, "gap_ev": {"r2scan": 3.71, "hse06": 4.713, "dielectric_dependent_pbe0": 5.33, "dielectric_dependent_pbe0_with_vibrations": 5.09}, "cations": {"La": {"anions_around": 6.448, "median_bond_angstrom": 2.461}, "Tm": {"anions_around": 5.857, "median_bond_angstrom": 2.248}}, "largest_force_left_ev_angstrom": 0.025, "structure_from_learned_potential": {"lattice_angstrom": [[11.361, 0.0, 0.0], [0.0, 11.361, 0.0], [0.0, 0.0, 11.361]], "sites_fractional": [["O", 0.9339, 0.1811, 0.3299], ["O", 0.2257, 0.0984, 0.1282], ["Tm", 0.2763, 0.48, 0.8978], ["La", 0.8001, 0.6578, 0.5214], ["O", 0.0454, 0.9066, 0.231], ["La", 0.858, 0.7458, 0.2212], ["La", 0.1081, 0.5958, 0.3607], ["La", 0.95, 0.3573, 0.4544], ["O", 0.9854, 0.9975, 0.5571], ["O", 0.2607, 0.0742, 0.8572], ["O", 0.2779, 0.5879, 0.0776], ["Tm", 0.1131, 0.6794, 0.008], ["O", 0.3132, 0.3309, 0.0359], ["La", 0.9168, 0.4937, 0.777], ["La", 0.449, 0.1749, 0.1296], ["La", 0.4591, 0.6553, 0.4255], ["O", 0.4917, 0.9904, 0.8024], ["O", 0.3227, 0.5253, 0.7088], ["O", 0.4964, 0.5428, 0.2514], ["La", 0.9765, 0.4303, 0.1201], ["La", 0.916, 0.8778, 0.7361], ["O", 0.0246, 0.2182, 0.0289], ["O", 0.6028, 0.5618, 0.5582], ["O", 0.4696, 0.3062, 0.6075], ["O", 0.4186, 0.7706, 0.2559], ["O", 0.7305, 0.2929, 0.4278], ["O", 0.3398, 0.0851, 0.605], ["O", 0.936, 0.7796, 0.9802], ["O", 0.1859, 0.8565, 0.0214], ["La", 0.6846, 0.4753, 0.2781], ["O", 0.9575, 0.683, 0.6974], ["O", 0.22, 0.9986, 0.3908], ["O", 0.307, 0.5231, 0.4153], ["O", 0.121, 0.2427, 0.5205], ["La", 0.1453, 0.1781, 0.3099], ["Tm", 0.0596, 0.8912, 0.4173], ["O", 0.5963, 0.3259, 0.1621], ["O", 0.9832, 0.0598, 0.8301], ["O", 0.5825, 0.101, 0.2787], ["La", 0.8093, 0.0573, 0.4743], ["Tm", 0.761, 0.7077, 0.952], ["O", 0.2216, 0.6778, 0.8521], ["O", 0.7949, 0.3147, 0.8013], ["La", 0.2696, 0.3828, 0.5727], ["La", 0.2746, 0.906, 0.2001], ["La", 0.593, 0.8934, 0.2737], ["O", 0.2307, 0.3069, 0.7966], ["O", 0.411, 0.7702, 0.6354], ["Tm", 0.3148, 0.9086, 0.5342], ["La", 0.4754, 0.6673, 0.0777], ["La", 0.7648, 0.1735, 0.208], ["O", 0.7264, 0.5638, 0.8332], ["La", 0.6192, 0.9684, 0.9618], ["La", 0.3271, 0.4322, 0.2212], ["La", 0.5082, 0.6118, 0.7496], ["O", 0.1831, 0.8901, 0.681], ["O", 0.202, 0.7674, 0.4543], ["La", 0.0138, 0.9765, 0.0451], ["O", 0.5576, 0.191, 0.946], ["La", 0.6492, 0.3909, 0.9678], ["La", 0.4279, 0.1807, 0.7784], ["O", 0.4702, 0.5034, 0.9227], ["Tm", 0.8755, 0.1918, 0.9191], ["La", 0.1745, 0.6728, 0.6562], ["La", 0.5905, 0.9061, 0.6501], ["La", 0.672, 0.3462, 0.6137], ["O", 0.8067, 0.0588, 0.0326], ["O", 0.4905, 0.9298, 0.458], ["O", 0.7523, 0.5654, 0.0941], ["La", 0.3167, 0.8738, 0.8533], ["O", 0.7763, 0.8639, 0.5785], ["La", 0.1347, 0.1017, 0.6767], ["O", 0.6733, 0.8033, 0.0907], ["O", 0.8877, 0.5031, 0.3279], ["O", 0.351, 0.2463, 0.3188], ["O", 0.4594, 0.9661, 0.103], ["La", 0.4799, 0.151, 0.4564], ["O", 0.6885, 0.6945, 0.3467], ["O", 0.9553, 0.7357, 0.4055], ["O", 0.7904, 0.954, 0.3046], ["O", 0.1174, 0.3905, 0.2735], ["O", 0.0922, 0.5035, 0.5497], ["O", 0.0281, 0.6296, 0.1702], ["O", 0.8408, 0.4618, 0.594], ["Tm", 0.1956, 0.2086, 0.9669], ["O", 0.8157, 0.3135, 0.0612], ["O", 0.7312, 0.8542, 0.826], ["O", 0.497, 0.7592, 0.8979], ["O", 0.0645, 0.4983, 0.9396], ["O", 0.6424, 0.1049, 0.5963]]}, "structure_after_r2scan": {"lattice_angstrom": [[11.085, 0.007, -0.24], [0.007, 11.927, 0.175], [-0.24, 0.175, 11.292]], "sites_fractional": [["O", 0.9295, 0.1959, 0.3321], ["O", 0.1546, 0.0892, 0.1172], ["Tm", 0.2737, 0.4529, 0.8976], ["La", 0.8004, 0.6574, 0.5241], ["O", 0.031, 0.8736, 0.2169], ["La", 0.8633, 0.7161, 0.214], ["La", 0.1249, 0.601, 0.3625], ["La", 0.9519, 0.369, 0.4535], ["O", 0.9694, 0.0049, 0.5679], ["O", 0.2707, 0.0727, 0.8587], ["O", 0.2584, 0.5449, 0.0769], ["Tm", 0.1252, 0.6785, 0.9939], ["O", 0.3032, 0.3037, 0.0352], ["La", 0.9093, 0.4981, 0.7863], ["La", 0.452, 0.1719, 0.1262], ["La", 0.4499, 0.6531, 0.4153], ["O", 0.5046, 0.9895, 0.8168], ["O", 0.3187, 0.5191, 0.7125], ["O", 0.4872, 0.5484, 0.2397], ["La", 0.9967, 0.4345, 0.1183], ["La", 0.9255, 0.8638, 0.7309], ["O", 0.0275, 0.3212, 0.9481], ["O", 0.5899, 0.5609, 0.5615], ["O", 0.4634, 0.2887, 0.6002], ["O", 0.4088, 0.772, 0.2406], ["O", 0.7328, 0.3064, 0.4351], ["O", 0.3366, 0.062, 0.6094], ["O", 0.9463, 0.7658, 0.9521], ["O", 0.1993, 0.8458, 0.0261], ["La", 0.6795, 0.4815, 0.2719], ["O", 0.9537, 0.6791, 0.6901], ["O", 0.1836, 0.9802, 0.3945], ["O", 0.3161, 0.5037, 0.4058], ["O", 0.1174, 0.2416, 0.5245], ["La", 0.1376, 0.1715, 0.3158], ["Tm", 0.9982, 0.9033, 0.399], ["O", 0.5841, 0.3314, 0.1687], ["O", 0.0081, 0.0963, 0.8572], ["O", 0.598, 0.0959, 0.2967], ["La", 0.7996, 0.0904, 0.4839], ["Tm", 0.741, 0.7184, 0.9452], ["O", 0.2895, 0.6872, 0.8762], ["O", 0.7662, 0.3282, 0.8042], ["La", 0.2694, 0.3813, 0.5787], ["La", 0.2647, 0.9121, 0.2041], ["La", 0.604, 0.8922, 0.2822], ["O", 0.2481, 0.2936, 0.7846], ["O", 0.4183, 0.787, 0.6636], ["Tm", 0.3019, 0.8921, 0.536], ["La", 0.4383, 0.6622, 0.0687], ["La", 0.7623, 0.1884, 0.2079], ["O", 0.7173, 0.5756, 0.8293], ["La", 0.6393, 0.9811, 0.9753], ["La", 0.3357, 0.4118, 0.2222], ["La", 0.4976, 0.6204, 0.7596], ["O", 0.1698, 0.8747, 0.6902], ["O", 0.2435, 0.7306, 0.4693], ["La", 0.9905, 0.953, 0.0351], ["O", 0.5708, 0.1924, 0.9567], ["La", 0.644, 0.4016, 0.9704], ["La", 0.4356, 0.1722, 0.7807], ["O", 0.4653, 0.4977, 0.9285], ["Tm", 0.8751, 0.2182, 0.9186], ["La", 0.1708, 0.6609, 0.6775], ["La", 0.5956, 0.9064, 0.6609], ["La", 0.6581, 0.3714, 0.609], ["O", 0.8241, 0.084, 0.0428], ["O", 0.4766, 0.9209, 0.4514], ["O", 0.7343, 0.5765, 0.0894], ["La", 0.328, 0.8811, 0.8536], ["O", 0.7716, 0.8382, 0.5888], ["La", 0.1357, 0.0951, 0.6719], ["O", 0.7245, 0.8333, 0.1029], ["O", 0.8901, 0.5085, 0.3156], ["O", 0.3456, 0.2184, 0.3068], ["O", 0.4674, 0.9755, 0.1118], ["La", 0.4703, 0.1334, 0.4619], ["O", 0.6821, 0.6945, 0.3425], ["O", 0.9627, 0.7308, 0.4113], ["O", 0.8163, 0.959, 0.3443], ["O", 0.1193, 0.3791, 0.2756], ["O", 0.0978, 0.5071, 0.5419], ["O", 0.0383, 0.6211, 0.1537], ["O", 0.8439, 0.4652, 0.5963], ["Tm", 0.1707, 0.1948, 0.9505], ["O", 0.8223, 0.3252, 0.0719], ["O", 0.7493, 0.8845, 0.8351], ["O", 0.548, 0.7515, 0.9157], ["O", 0.0973, 0.5446, 0.8678], ["O", 0.6363, 0.0943, 0.6007]]}, "run_times": ["r²SCAN and HSE06 on the channel's crystal in our DFT code (8 atoms): 40 s on 16 vCPUs (AMD EPYC).", "melt, quench and vibrations of the glass with PET-MAD, 6 runs (90 atoms): 1,223 to 1,494 s each on 4 vCPUs (AMD EPYC).", "r²SCAN relaxation of the glass in our DFT code, 6 runs (90 atoms): 175 to 708 s each on 16 vCPUs (AMD EPYC, Intel Xeon).", "levels of the glass in our DFT code, once with HSE06 and twice with dielectric-dependent PBE0, 6 runs (90 atoms): 217 to 317 s each on 16 vCPUs (AMD EPYC).", "melt and quench of the insulator on the channel with PET-MAD, 10 runs (204 atoms): 472 to 1,075 s each on 16 vCPUs (AMD EPYC, Intel Xeon).", "r²SCAN relaxation of the stack in our DFT code, 10 runs (204 atoms): 181 to 524 s each on 16 vCPUs (AMD EPYC, Intel Xeon)."]}